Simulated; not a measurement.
{"property": "XPS core-level shifts at a defect", "host": "α-Al₂O₃", "formula": "Al2O3", "space_group": "R-3c", "defect": "Ge on a site of Al next to a vacancy of O", "symbol": "Ge_Al–v_O(-1)", "charge": -1, "series": ["Core-level shifts of Ge in α-Al₂O₃", "Core-level shifts of the host's atoms around a guest on a site of Al next to a vacancy of O in α-Al₂O₃"], "method": "Every value is calculated by DFT, and not measured, in the plane-wave PAW program VASP 6.6.1. The cell has 190 sites, on a lattice from r²SCAN in our DFT code, with one mean-value k-point, a cutoff of 410 eV, a finer grid for the density than usual and the PAW files Al_GW, Ge_d_GW and O. The start is the lowest state of this charge in an earlier search of many sites, shapes and spins, in r²SCAN and HSE06. Its relaxation is in the meta-GGA r²SCAN, as a closed shell. That state's bonds, charges and core levels are used to choose at most three atoms, within 5.5 Å of the defect. On that structure, r²SCAN, the screened hybrid HSE06 and the GGA PBEsol give each one's binding energy as the difference of two total energies (ΔSCF), without and with a whole core hole. Its electron leaves the cell, the valence electrons relax, and the atoms and the other core electrons are held. The hole has no spin, and there is no spin–orbit coupling. Such an energy holds a constant of the PAW file, so only its shift is given, from a reference in the same supercell. Our own code aligns each cell with the perfect one by its far atoms' core levels, and takes out the potential of a charged defect's images, as Kumagai and Oba's point charges (Phys. Rev. B 89, 195205) in the crystal's calculated static permittivity. Bader charges are from critic2, with the smooth valence density summed in the whole density's basins, so they can differ from all-electron ones. The warm-ups start from neutral atoms' density, which in a charged cell draws a harmless warning from VASP's mixer (BRMIX).", "definitions": "A positive shift is to a higher binding energy. It's that between two peaks of one sample, with one Fermi level, in the limit of few defects. A defect that moves the Fermi level also moves all the peaks together, which isn't counted. A charged defect's own potential is counted, with no screening by free carriers or by a nearby defect of the other sign. The initial-state part is from the Kohn–Sham core level in the ground state, and the screening part is the rest, which is negative where the electrons screen the hole better than at the reference. The final state is the one that an SCF with a closed shell reached, and there are no satellites, widths or intensities. Few atoms lie beside a dilute defect, so a shift doesn't show that its peak could be seen. A small v is a vacancy.", "lab_check": "This method missed its lab check, whose mark was a mean miss of 25%. On 36 shifts of a host's atom with one or two known bonds changed, r²SCAN's mean miss was 0.63 eV, or 56% of the measured shifts' mean size (59% in HSE06 and 52% in PBEsol). Of the 34 that were measured at 0.3 eV or more, it gave 33 the right sign and 1 almost no shift, but it gave the smaller shift of Si–H in silicon the wrong sign. All are lines of O, C, Si, Ge or As, so no metal's line was checked, and none was measured at a lone defect in a bulk crystal. They are of the same bond at a surface, at an interface or in a film, where its strain, screening and charge differ. Our shift was too large in 13 of the 14 where our defect was charged (mostly O–H), and too small in 15 of the 22 where it was neutral. On 6 shifts between two forms of a guest, mostly in heavily doped or implanted samples, r²SCAN's mean miss was 2.55 eV (89%), with every sign right. Most of that miss is from two shifts in SiO₂ between forms of opposite charge, which it made about 2.5 times too large.", "known_error": "In our tests in r²SCAN, a cell about twice as large moved 35 shifts at 16 charged defects by a mean 0.02 eV (1.5% of their mean size) and at most 0.08, and 12 shifts at 6 neutral ones by a mean 0.04 eV (6%) and at most 0.15, at a deep defect in silicon. A cutoff of 600 eV with harder PAW files for the light elements moved 20 shifts by a mean 0.01 eV (0.7%). Like atoms' core levels in the perfect cells differ by up to 0.04 eV, and mostly by under 0.01, so a shift of under 0.1 eV means little. Searching 61 defects again, with three times the random moves, found a lower state at 7 of their 183 stable charges (4%).", "notes": ["Any electrons in the empty site are counted in its neighbours' Bader charges, and can be shared out unevenly among like atoms, so only their sum is reliable.", "In our tests on a few gas molecules, the frozen core of this PAW file for Al put two Al 2p shifts a mean 0.15 eV (12%) off all-electron ΔSCF's in PySCF."], "lines": [{"line": "Ge 2p", "atom": "Ge1", "which": "the defect's own Ge", "neighbours_in_r²SCAN": "5 O at 2.10 to 2.51 Å", "Bader_charge_in_r²SCAN_e": 0.86, "against": "the line of Ge_Al(+1) in the same crystal", "shift_eV": {"r²SCAN": -3.63, "HSE06": -3.56, "PBEsol": -3.38}, "agreement_between_methods": "The three methods agree on the sign. They span 0.25 eV, or 7% of their mean size.", "parts_in_r²SCAN_eV": {"initial_state": -3.04, "screening": -0.59}, "alignment_and_images_included_in_r²SCAN_eV": -0.7, "reference_sites_in_r²SCAN": [{"neighbours": "6 O at 1.85 to 1.96 Å", "Bader_charge_e": 2.52}], "shift_in_r²SCAN_in_a_cell_of_380_sites_eV": -3.66}, {"line": "O 1s", "atom": "O6", "which": "the O whose bonds the defect changes most, or one of several such, which is on or near a site of its own, 2.1 Å from the nearest part of the defect", "neighbours_in_r²SCAN": "3 Al at 1.78 to 1.89 Å and 1 Ge at 2.14 Å", "Bader_charge_in_r²SCAN_e": -1.61, "against": "the line of O in the perfect crystal", "shift_eV": {"r²SCAN": -1.53, "HSE06": -1.51, "PBEsol": -1.42}, "agreement_between_methods": "The three methods agree on the sign. They span 0.11 eV, or 7% of their mean size.", "parts_in_r²SCAN_eV": {"initial_state": -1.05, "screening": -0.48}, "alignment_and_images_included_in_r²SCAN_eV": -0.36, "reference_sites_in_r²SCAN": [{"neighbours": "4 Al at 1.86 to 1.97 Å", "Bader_charge_e": -1.68}], "shift_in_r²SCAN_in_a_cell_of_380_sites_eV": -1.54}, {"line": "Al 2p", "atom": "Al2", "which": "the Al whose bonds the defect changes most, or one of several such, which is on or near a site of its own, 1.8 Å from the nearest part of the defect", "neighbours_in_r²SCAN": "5 O at 1.86 to 2.01 Å", "Bader_charge_in_r²SCAN_e": 1.76, "against": "the line of Al in the perfect crystal", "shift_eV": {"r²SCAN": -1.4, "HSE06": -1.35, "PBEsol": -1.27}, "agreement_between_methods": "The three methods agree on the sign. They span 0.13 eV, or 10% of their mean size.", "parts_in_r²SCAN_eV": {"initial_state": -0.5, "screening": -0.9}, "alignment_and_images_included_in_r²SCAN_eV": -0.36, "reference_sites_in_r²SCAN": [{"neighbours": "6 O at 1.86 to 1.97 Å", "Bader_charge_e": 2.52}], "shift_in_r²SCAN_in_a_cell_of_380_sites_eV": -1.43}], "structure_in_r²SCAN": {"shape": "One Ge lies 0.41 Å from a 6-fold site of Al, with 5 O at 2.10 to 2.51 Å. A 4-fold site of O is empty, 1.52 Å from the Ge.", "largest_force_eV_per_Å": 0.03, "triplet_above_the_closed_shell_at_this_structure_and_k_point_eV": 1.59, "nearest_and_most_shifted_atoms": {"columns": "atom, x, y and z (Å from the defect's middle), Bader charge (e), and initial-state shift (eV; Al 2p, Ge 2p and O 1s) from its own site in the perfect crystal, or for one of the defect's own atoms from its reference", "rows": ["Ge1 0.308 -0.646 -0.248 +0.86 -3.04", "Al2 -1.918 0.581 1.068 +1.76 -0.50", "Al3 0.372 1.923 1.554 +2.35 -0.47", "Al4 0.431 1.956 -1.115 +2.47 -0.33", "O5 -0.656 -2.427 0.292 -1.60 -0.88", "O6 2.357 -0.961 0.295 -1.61 -1.05", "O7 -1.122 -0.862 -1.994 -1.62 -0.70", "O8 1.148 0.543 -2.022 -1.62 -0.71", "O9 1.863 1.891 0.234 -1.70 -0.11", "O10 1.218 -2.156 -2.038 -1.64 -1.14", "O11 -0.307 3.220 0.229 -1.72 -0.25", "O12 -1.243 1.830 2.470 -1.72 -0.34", "O13 1.335 0.526 2.379 -1.69 -0.22", "O14 -1.218 -0.735 2.400 -1.69 -0.25", "O15 -1.239 2.027 -1.913 -1.70 -0.21", "O16 -2.680 -0.945 0.249 -1.68 -0.35", "Al17 0.424 -0.848 -3.144 +2.53 -0.62", "O18 -2.771 -3.514 0.238 -1.68 -0.57", "O19 4.336 -2.267 0.247 -1.68 -0.66"]}, "references": {"Ge_Al(+1)": "One Ge lies on a 6-fold site of Al, with 6 O at 1.85 to 1.96 Å."}, "primitive_cell_Å": ["-4.7596 0.0000 0.0000", "2.3798 -4.1219 0.0000", "-2.3798 1.3740 4.3321"], "supercell_matrix": [[-2, -3, -1], [0, 2, -1], [3, 0, -1]], "nearest_image_Å": 12.7}, "run_times": ["r²SCAN relaxation in VASP, with core levels and a triplet's single point, 2 runs (189 to 190 atoms): 973 to 1,007 s each on 16 vCPUs (AMD EPYC).", "r²SCAN relaxation of the perfect cell in VASP, with core levels (190 atoms): 185 s on 16 vCPUs (Intel Xeon).", "r²SCAN single point in VASP, and its Bader charges in critic2, 3 runs (189 to 190 atoms): 328 to 443 s each on 16 vCPUs (AMD EPYC, Intel Xeon).", "r²SCAN single points without a core hole and with each, in VASP, from a semilocal warm-up, 4 runs (189 to 190 atoms): 386 to 626 s each on 16 vCPUs (AMD EPYC).", "HSE06 single point without a core hole, in VASP, from a semilocal warm-up, 3 runs (189 to 190 atoms): 898 to 1,283 s each on 16 vCPUs (AMD EPYC).", "HSE06 single point with a core hole, in VASP, from a semilocal warm-up, 6 runs (189 to 190 atoms): 806 to 1,614 s each on 16 vCPUs (AMD EPYC, Intel Xeon).", "PBEsol single points without a core hole and with each, in VASP, from a semilocal warm-up, 4 runs (189 to 190 atoms): 163 to 473 s each on 16 vCPUs (AMD EPYC, Intel Xeon).", "PBEsol single point without a core hole, in VASP, from a semilocal warm-up (190 atoms): 137 s on 16 vCPUs (AMD EPYC).", "r²SCAN relaxation in VASP, with core levels and a triplet's single point, 2 runs (379 to 380 atoms): 2,256 to 2,950 s each on 32 vCPUs (AMD EPYC).", "r²SCAN relaxation of the perfect cell in VASP, with core levels (380 atoms): 407 s on 32 vCPUs (AMD EPYC).", "r²SCAN single points without a core hole and with each, in VASP, from a semilocal warm-up, 4 runs (379 to 380 atoms): 715 to 2,631 s each on 32 vCPUs (AMD EPYC, Intel Xeon)."]}